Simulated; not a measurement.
{"formula": "Ru5Rh4", "space_group": "I4/mmm", "property": "Mössbauer parameters", "of": {"nucleus": "99Ru"}, "method": {"name": "r²SCAN", "program": "dft", "known_error": "In our tests its isomer shifts missed 11 measured ones by 0.06 mm/s on average, of a range of 1.9."}, "notes": ["The parameters are for atoms at rest. Velocities are for the γ ray of 89.4 keV. The coupling is eQVzz, for the excited level's tabulated quadrupole moment Q of +231 mb (Stone, IAEA, INDC(NDS)-0833, 2021). A site's number counts its element's sites in the structure's order.", "The isomer shift is against Ru metal, from the density at the nucleus by a straight line that is fitted to the measured shifts of 11 sites. Four of those are complex ions, which we calculated in salts of our own choice. We haven't compared this nucleus's calculated couplings with measured ones.", "Where the asymmetry is near 1, the signs and Vzz's axis say little."], "structure": {"cell": {"a": 8.038, "c": 3.791}, "sites": [["Ru", "2a", 0, 0, 0], ["Ru", "8h", 0.3354, 0.3354, 0], ["Rh", "8i", 0.3288, 0, 0]], "relaxed_in": "r²SCAN", "starting_structure": "a calculated one from the Alexandria database"}, "values": {"sites": {"Ru1": {"isomer_shift_mm_per_s": 0.04, "quadrupole_coupling_mm_per_s": 0.09, "Vzz_1e21_V_per_m2": 1.13, "asymmetry": 0, "Vzz_axis": "along c"}, "Ru2": {"isomer_shift_mm_per_s": -0.01, "quadrupole_coupling_mm_per_s": 0.08, "Vzz_1e21_V_per_m2": 0.99, "asymmetry": 0.82, "Vzz_axis": "at right angles to c"}}, "mean_isomer_shift_mm_per_s": 0.0}, "ground_state": {"method": "r²SCAN", "program": "dft", "energy_above_hull_meV_per_atom": 42, "magnetic_order": "none"}, "notes_on_the_results": {"notes": ["By Löwdin's projections, Ru1's d orbitals hold 7.15 electrons, and dxy + dx²−y² − (dxz + dyz)/2 − dz² is 0.00, with z along the axis of Vzz; Ru2's d orbitals hold 7.17 electrons, and dxy + dx²−y² − (dxz + dyz)/2 − dz² is 0.00, with z along the axis of Vzz. These counts move charge from anions to cations, so they compare only between sites with like neighbours, and to about 0.03 electron. A positive imbalance makes Vzz more positive, but uneven p orbitals, which aren't counted, often outweigh it."]}, "run_times": {"this_property": ["r²SCAN single point with electric field gradients (9 atoms, 3,000 k-points): 20 s on 16 vCPUs (AMD EPYC).", "r²SCAN single point with electric field gradients (9 atoms, 1,536 k-points): 40 s on 4 vCPUs (AMD EPYC).", "r²SCAN single point (9 atoms, 648 k-points): 20 s on 4 vCPUs (AMD EPYC).", "Together these used 9.3 vCPU-minutes."]}}